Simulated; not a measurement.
{"formula": "BaMgAu2Al2", "space_group": "P-3m1", "property": "relaxed structure and formation energy", "method": {"name": "r²SCAN", "program": "our DFT code", "known_error": "On alloys and other crystals with few anions or none in our tests, it missed measured formation enthalpies by 0.05 eV per atom and volumes by 1.5% on average. Its competing phases and elements may have used one too. Put on one zero, their energies agreed within 0.13 meV per atom in nine of ten, but about one magnetic run in fifty ended in another state."}, "notes": ["A learned potential took the relaxation's first steps, and DFT finished it. No distortion of lower symmetry was looked for, except any that an order of spins or orbitals brings, so the crystal may be unstable against one.", "The values with spin–orbit coupling rest on a further run, with no atom moved. All the others leave it out. In our tests on six compounds, our DFT code and VASP differed by 0.01 eV per atom on average in the coupling's effect on the formation energy.", "The hull is built from a list of measured and predicted phases of these elements, in the same method. Most of those were relaxed by a learned potential and then loosely by DFT, which in a few left the potential's cell as it was.", "In our tests the cohesive energies of 22 transition metals missed by 0.4 eV per atom on average, and a compound carries its elements' errors in proportion.", "The states at the Fermi level are averaged over about 0.1 eV.", "The formation energy is relative to bcc Ba, hcp Mg, fcc Au and fcc Al.", "Our list of phases has no other structure of this formula, so none was compared."], "structure": {"cell": {"a": 4.496, "c": 7.949}, "sites": [["Ba", "1a", 0, 0, 0], ["Mg", "1b", 0, 0, 0.5], ["Au", "2d", "1/3", "2/3", 0.3235], ["Al", "2d", "1/3", "2/3", 0.6739]], "relaxed_in": "r²SCAN", "before_relaxation": {"source": "a calculated one from the Alexandria database", "space_group": "P-3m1", "cell": {"a": 4.538, "c": 7.927}, "sites": [["Ba", "1a", 0, 0, 0], ["Mg", "1b", 0, 0, 0.5], ["Au", "2d", "1/3", "2/3", 0.3221], ["Al", "2d", "1/3", "2/3", 0.6782]]}}, "values": {"formation_energy_eV_per_atom": -0.626, "energy_above_hull_meV_per_atom": 0, "cohesive_energy_eV_per_atom": 3.59, "band_gap_eV": 0.0, "states_at_fermi_level_per_eV_per_atom": 0.35, "unenhanced_sommerfeld_coefficient_mJ_per_K2_per_mol_of_atoms": 0.83, "density_g_per_cm3": 7.27, "volume_Å3_per_atom": 23.19, "magnetic_order": "none", "formation_energy_with_spin_orbit_eV_per_atom": -0.647, "band_gap_with_spin_orbit_eV": 0.0, "states_at_fermi_level_with_spin_orbit_per_eV_per_atom": 0.37, "dimensions_of_bonding": 3, "is_polar": false, "nearest_neighbours_Å": {"Au–Al": 2.6, "Mg–Al": 2.94, "Ba–Au": 3.65}, "neighbours": {"Ba": "6 Au at 3.65 Å, 6 Al at 3.67 Å, 2 Mg at 3.97 Å and 6 Ba at 4.50 Å", "Mg": "6 Al at 2.94 Å, 6 Au at 2.95 Å and 2 Ba at 3.97 Å", "Au": "4 Al (3 at 2.60 and 1 at 2.79 Å), 3 Mg at 2.95 Å and 3 Ba at 3.65 Å", "Al": "4 Au (3 at 2.60 and 1 at 2.79 Å), 3 Mg at 2.94 Å and 3 Ba at 3.67 Å"}, "shortest_distances_of_other_pairs_Å": {"Al–Al": 3.79, "Au–Au": 3.82}, "lowest_mixture_of_other_formulas": [{"formula": "BaAuAl", "space_group": "P2_13", "share_of_atoms": 0.5, "formation_energy_eV_per_atom": -0.702, "structure_is_from": "OQMD"}, {"formula": "MgAuAl", "space_group": "Pnma", "share_of_atoms": 0.5, "formation_energy_eV_per_atom": -0.521, "structure_is_by_analogy": true}], "energy_above_that_mixture_meV_per_atom": -14}, "notes_on_the_results": {"notes": ["The relaxed crystal is itself among the listed phases, one from Alexandria.", "No lower state came from starting with parallel spins."]}, "run_times": {"relaxation_and_ground_state": ["The learned potential PET-MAD, first guess at the structure, which DFT may not use (6 atoms): 13 s on 4 vCPUs (AMD EPYC).", "Our DFT code, r²SCAN single point, 5 runs (6 atoms): from 7 s (288 k-points, light settings) to 11 s (847 k-points) on 4 vCPUs (AMD EPYC), summing to 46 s.", "Our DFT code, r²SCAN relaxation (6 atoms, 320 k-points, 5 steps): 8 s on 4 vCPUs (AMD EPYC).", "Our DFT code, r²SCAN relaxation (6 atoms, 847 k-points, 4 steps): 6 s on 16 vCPUs (AMD EPYC).", "Our DFT code, r²SCAN single point with band energies (6 atoms, 375 k-points, bands at 202 k-points): 27 s on 4 vCPUs (AMD EPYC).", "Our DFT code, r²SCAN single point with density of states (6 atoms, 196 k-points, 1,568-point k-mesh for the density of states): 16 s on 4 vCPUs (AMD EPYC).", "Our DFT code, r²SCAN+SOC single point with density of states (6 atoms, 196 k-points, 1,568-point k-mesh for the density of states): 18 s on 16 vCPUs (AMD EPYC).", "Together these used 14 vCPU-minutes."]}}